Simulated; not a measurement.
{"formula": "PrBi2O4I", "space_group": "P4/mmm", "property": "infrared spectrum", "method": {"name": "r²SCAN, from the harmonic vibrations at Γ and the Born charges", "program": "our DFT code", "known_error": "In our tests of r²SCAN on 200 measured infrared and Raman lines of 41 crystals, half of the frequencies were within 1.6% and nine in ten within 7%, soft ones worst, but no intensity was compared with a measurement; none of those tests used our PAW files with 4f in the core."}, "notes": ["By symmetry, the optical modes are 2A1g + B1g + 3Eg, seen in Raman spectra alone; 3A2u + 4Eu, seen in infrared spectra alone; and B2u, seen in neither.", "Only a few kinds of bond are examined in naming a mode's motion, so it may also stretch others.", "The lines are at their harmonic, transverse frequencies. Stability away from Γ wasn't calculated. Intensities are areas, averaged over directions and for a mole of the formula as it's written. A relative one has the largest as 100, and is null where symmetry forbids the line. Brackets give the direction of the field that is absorbed. Only the main shares of the kinetic energy are given.", "The values leave out spin–orbit coupling.", "The remaining notes are on the crystal's structure and ground state.", "Pr is calculated as trivalent, with its 4f electrons held in the core, so their moment and levels are left out. Its PAW file is pslibrary's, regenerated with an added f projector that was set by agreement with VASP.", "Pr's filled 4f level can really lie above the anions' bands, and narrow the gap greatly.", "The gap in r²SCAN is typically 20 to 30% too narrow, by our tests.", "With spin–orbit coupling a gap in r²SCAN is usually too narrow, so it needn't be nearer the real one than the gap without.", "The ground state's values with spin–orbit coupling are our DFT code's without it, plus the changes that VASP finds in r²SCAN, since our DFT code can't add it with our PAW files that hold 4f electrons in the core."], "caution": "The crystal's structure or ground state is in some doubt; see the notes after the results.", "structure": {"cell": {"a": 3.993, "c": 9.766}, "sites": [["Pr", "1a", 0, 0, 0], ["Bi", "2h", 0.5, 0.5, 0.2598], ["O", "4i", 0, 0.5, 0.1519], ["I", "1b", 0, 0, 0.5]], "relaxed_in": "r²SCAN", "starting_structure": "a measured one from the Crystallography Open Database"}, "values": {"infrared_active_lines": 7, "strongest_line_cm-1": 251, "its_intensity_km_per_mol": 5506, "total_intensity_km_per_mol": 8053, "highest_polar_longitudinal_frequency_cm-1": 509, "lines": [{"frequency_cm-1": 50, "symmetry": "Eu (⊥ c)", "relative_intensity": 5, "raman_active": false, "kinetic_energy": "I 81%, Bi 17%"}, {"frequency_cm-1": 56, "symmetry": "Eg", "relative_intensity": null, "raman_active": true, "kinetic_energy": "Bi 98%"}, {"frequency_cm-1": 67, "symmetry": "A2u (∥ c)", "relative_intensity": 2, "raman_active": false, "kinetic_energy": "I 82%"}, {"frequency_cm-1": 105, "symmetry": "Eu (⊥ c)", "relative_intensity": 3, "raman_active": false, "kinetic_energy": "Pr 68%, Bi 26%"}, {"frequency_cm-1": 114, "symmetry": "A1g", "relative_intensity": null, "raman_active": true, "kinetic_energy": "Bi 96%"}, {"frequency_cm-1": 197, "symmetry": "A2u (∥ c)", "relative_intensity": 0, "raman_active": false, "kinetic_energy": "Pr 68%, Bi 31%"}, {"frequency_cm-1": 251, "symmetry": "Eu (⊥ c)", "relative_intensity": 100, "raman_active": false, "kinetic_energy": "O 87%", "motion": "stretches Bi–O"}, {"frequency_cm-1": 253, "symmetry": "Eg", "relative_intensity": null, "raman_active": true, "kinetic_energy": "O 98%", "motion": "stretches Bi–O"}, {"frequency_cm-1": 300, "symmetry": "B2u", "relative_intensity": null, "raman_active": false, "kinetic_energy": "O 100%"}, {"frequency_cm-1": 393, "symmetry": "A2u (∥ c)", "relative_intensity": 31, "raman_active": false, "kinetic_energy": "O 90%"}, {"frequency_cm-1": 396, "symmetry": "B1g", "relative_intensity": null, "raman_active": true, "kinetic_energy": "O 100%"}, {"frequency_cm-1": 417, "symmetry": "Eu (⊥ c)", "relative_intensity": 6, "raman_active": false, "kinetic_energy": "O 99%", "motion": "stretches Bi–O"}, {"frequency_cm-1": 434, "symmetry": "Eg", "relative_intensity": null, "raman_active": true, "kinetic_energy": "O 100%"}, {"frequency_cm-1": 510, "symmetry": "A1g", "relative_intensity": null, "raman_active": true, "kinetic_energy": "O 96%"}]}, "ground_state": {"method": "r²SCAN", "program": "our DFT code", "energy_above_hull_meV_per_atom": 0, "magnetic_order_without_4f_moments": "none"}, "notes_on_the_results": {"notes": ["The Born charges, as means over directions and each element's atoms, are 4.48 for Pr, 4.60 for Bi, −2.95 for O and −1.87 for I. A line's dipole needn't follow from the mean Born charges, since their principal values run from 3.80 to 5.82 for Pr, from 2.89 to 5.46 for Bi and from −4.15 to −2.26 for O.", "The remaining notes are on the crystal's structure and ground state.", "The ground state's band edges weren't searched for again with spin–orbit coupling, so its gap with that may be too wide."]}, "run_times": {"this_property": ["Our DFT code, r²SCAN DFPT Γ-point phonons, permittivity and Born charges with their ground state (8 atoms, 100 k-points, 400-point k-mesh for the field's response in a reduced basis, 864-point k-mesh for the sum of the electric susceptibility): 2.5 min on 16 vCPUs (AMD EPYC)."]}}